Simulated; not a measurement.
{"formula": "Ag2CdSiSe4", "space_group": "I-42m", "property": "point defect", "of": {"defect": "Se vacancy"}, "method": {"name": "DD-RSH-CAM supercell at one k-point, with the atoms held where r²SCAN+rVV10 left them after a search in PBEsol, and corrected for its size", "program": "VASP 6.6.1, with our DFT code for the band gap and the permittivities, and pydefect 0.10.1 for the correction", "known_error": "Seven anion vacancies' levels were 0.2 eV from measured ones on average."}, "notes": ["Charges from +2 to −4 were calculated, in a supercell of 48 atoms whose images lie 11.0 Å apart. There, at one mean-value k-point, away from Γ, VASP relaxed 21 defect structures with PBEsol, and then, with r²SCAN+rVV10, the best at each charge that the defect held. A relaxation stops, often at its first step in the second functional, once it is predicted to gain under 4 meV more in the first or 8 meV in the second, and that gain is counted. One that runs out of steps may have up to 50 meV left. The size correction (after Kumagai and Oba) uses a static permittivity of 9.1 to 10.7 by axis.", "The remaining notes are on the crystal's structure and ground state.", "Another structure of this formula, one from our own calculations in space group I-4, lies 12 meV per atom below the crystal.", "r²SCAN+rVV10 puts Cu's and Ag's filled d levels too high, so such a compound's gap is typically 0.6 to 1.1 eV too narrow, and can close."], "caution": "Some of these results are doubtful; see the notes after them.", "values": {"host_band_gap_eV": 1.8, "stable_charges": [2, 0, -1], "transition_levels": [{"charges": "+2/0", "above_valence_band_eV": 0.8, "below_conduction_band_eV": 1.0}, {"charges": "0/-1", "above_valence_band_eV": 1.25, "below_conduction_band_eV": 0.55}]}, "structure": {"cell": {"a": 5.805, "c": 12.01}, "sites": [["Ag", "4d", 0, 0.5, 0.25], ["Cd", "2a", 0, 0, 0], ["Si", "2b", 0, 0, 0.5], ["Se", "8i", 0.2217, 0.2217, 0.3846]], "relaxed_in": "r²SCAN+rVV10", "starting_structure": "a calculated one, made by putting other elements into a structure from the Materials Project or the Crystallography Open Database and relaxing it with the learned potential PET-OMat"}, "ground_state": {"method": "r²SCAN+rVV10", "program": "our DFT code", "energy_above_hull_meV_per_atom": 30, "magnetic_order": "none"}, "notes_on_the_results": {"notes": ["VASP then ran DD-RSH-CAM on five of the defect's structures and on the perfect cell, with the atoms held. Those are the states that were stable in r²SCAN or might become so, and the hybrid hasn't tested any other charge. The valence-band top is the perfect cell's highest level, moved by r²SCAN's step from its k-point to the true top, and the gap of 1.8 eV is DD-RSH-CAM's by our DFT code. DD-RSH-CAM's share of exact exchange falls from 100% at short range to 14% at long range, which is the inverse of the crystal's electronic permittivity, and is half way between at 0.4 Å.", "As the Fermi level rises through the gap, the defect's charge goes from +2 to 0, then −1. (+2/0) lies 0.80 eV above the valence-band top and 1.00 eV below the conduction-band bottom. It takes more than one electron at once (negative U), and there the charge +1 lies 0.30 eV higher. (0/−1) lies 1.25 eV above the valence-band top and 0.55 eV below the conduction-band bottom.", "Counting from the valence-band top, the study from r²SCAN+rVV10's energies, in HSE06's gap of 1.4 eV, has (+2/0) at 0.19 eV; (0/−1) at 1.04 eV. That puts (+2/0) 1.21 eV and (0/−1) 0.36 eV below HSE06's conduction-band bottom.", "At a charge of +2, its nearest Si (at first 2.29 Å away) moves about 0.75 Å outwards, its 2 nearest Ag (at first 2.62 Å away) move about 0.8 Å outwards, and its nearest Cd (at first 2.67 Å away) moves about 0.65 Å outwards. At a charge of 0, one Ag atom nearby moves 3.1 Å, into the empty site, and then has 1 Si at 2.51 Å, 2 Ag at 2.73 to 2.97 Å, 3 Se at 2.73 to 2.88 Å and 1 Cd at 2.80 Å, while one other Ag atom moves 2.9 Å. At a charge of −1, with one unpaired electron and 61% of the atoms' spin on one Si, one Cd, two Ag and one Se, one Ag atom nearby moves 1.9 Å towards the site, and then has 1 Si at 2.47 Å, 1 Se at 2.72 Å, 1 Ag at 2.74 Å and 1 Cd at 2.79 Å, while one other Ag atom moves 1.2 Å.", "At a charge of 0 it has in effect become Ag on Se's site beside a vacancy of Ag. No barrier to that change was calculated, so a plain vacancy may persist, with other levels. Only the nearest neighbours are listed, so longer bonds may be left out."]}, "run_times": {"this_property": ["Our DFT code, r²SCAN DFPT permittivity and Born charges with their ground state (8 atoms, 147 k-points, 8×8×8 k-mesh for the density and further k-points of its own for the field's response): 89 s on 16 vCPUs (AMD EPYC).", "Our DFT code, RPA@r²SCAN dielectric matrix at one q-point with its ground state (8 atoms, 4 k-points, 844 empty bands, 150 eV screening cutoff): 20 s on 16 vCPUs (AMD EPYC).", "Our DFT code, DD-RSH-CAM single point (8 atoms, 75 k-points): 52 s on 16 vCPUs (AMD EPYC).", "Our DFT code, DD-RSH-CAM's screened stand-in single point with band energies (8 atoms, 75 k-points, bands at 2 k-points): 78 s on 16 vCPUs (Intel Xeon).", "Our DFT code, r²SCAN single point, 2 runs (8 atoms): 8 s (200 k-points) and 9 s (75 k-points) on 4 vCPUs.", "Our DFT code, r²SCAN single point with band energies, 3 runs (8 atoms): from 7 s (5×5×5 k-mesh, bands at 4 k-points) to 16 s (147 k-points, bands at 71 k-points) on 4 vCPUs, summing to 34 s.", "Our DFT code, HSE06 single point with band energies (8 atoms, 75 k-points, bands at 2 k-points): 79 s on 16 vCPUs (Intel Xeon).", "Our DFT code, r²SCAN DFPT Γ-point phonons, permittivity and Born charges with their ground state (8 atoms, 147 k-points, 8×8×8 k-mesh for the density and further k-points of its own for the field's response): 8.8 min on 4 vCPUs (Intel Xeon Platinum 8259CL).", "pydefect, finite-size charge corrections, 32 runs: 2 to 4 s each on 4 vCPUs, summing to 78 s.", "Its runs, timed or not, include those on the perfect crystal, and the semilocal search for the defect's structures."]}}